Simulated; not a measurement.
{"formula": "VRh2Ir8", "space_group": "C2/m", "property": "relaxed structure and formation energy", "method": {"name": "r²SCAN", "program": "dft", "known_error": "On alloys and other crystals with few anions or none in our tests, it missed measured formation enthalpies by 0.05 eV per atom and volumes by 1.5% on average. Its competing phases and elements may have used any of our builds. Put on one zero, their energies agreed within 0.13 meV per atom in nine of ten, but about one magnetic run in fifty ended in another state."}, "notes": ["A learned potential took the relaxation's first steps, and DFT finished it. No distortion of lower symmetry was looked for, except any that an order of spins or orbitals brings, so the crystal may be unstable against one.", "The values with spin–orbit coupling rest on a further run, with no atom moved. All the others leave it out.", "The hull is built from a list of measured and predicted phases of these elements, in the same method. Most of those were relaxed by a learned potential and then loosely by DFT, which in a few left the potential's cell as it was.", "In our tests the cohesive energies of 22 transition metals missed by 0.4 eV per atom on average, and a compound carries its elements' errors in proportion.", "The states at the Fermi level are averaged over about 0.1 eV.", "A label such as Ir1 counts that element's sites, in the structure's order.", "The formation energy is relative to bcc V, fcc Rh and fcc Ir.", "Our list of phases has no other structure of this formula, so none was compared."], "structure": {"cell": {"a": 13.788, "b": 3.824, "c": 6.046, "beta": 105.28}, "sites": [["V", "2a", 0, 0, 0], ["Rh", "4i", 0.2746, 0, 0.3641], ["Ir", "4i", 0.0906, 0, 0.4483], ["Ir", "4i", 0.1805, 0, 0.9111], ["Ir", "4i", 0.3668, 0, 0.8219], ["Ir", "4i", 0.4563, 0, 0.268]], "relaxed_in": "r²SCAN", "before_relaxation": {"source": "a calculated one from the Alexandria database", "space_group": "C2/m", "cell": {"a": 13.904, "b": 3.853, "c": 6.097, "beta": 105.2}, "sites": [["V", "2a", 0, 0, 0], ["Rh", "4i", 0.2746, 0, 0.364], ["Ir", "4i", 0.0903, 0, 0.4481], ["Ir", "4i", 0.1804, 0, 0.911], ["Ir", "4i", 0.367, 0, 0.8224], ["Ir", "4i", 0.4563, 0, 0.2674]]}}, "values": {"formation_energy_eV_per_atom": -0.194, "energy_above_hull_meV_per_atom": 22, "cohesive_energy_eV_per_atom": 6.79, "band_gap_eV": 0.0, "states_at_fermi_level_per_eV_per_atom": 0.9, "unenhanced_sommerfeld_coefficient_mJ_per_K2_per_mol_of_atoms": 2.12, "density_g_per_cm3": 19.38, "volume_Å3_per_atom": 13.98, "magnetic_order": "none", "formation_energy_with_spin_orbit_eV_per_atom": -0.199, "band_gap_with_spin_orbit_eV": 0.0, "states_at_fermi_level_with_spin_orbit_per_eV_per_atom": 0.91, "dimensions_of_bonding": 3, "is_polar": false, "nearest_neighbours_Å": {"Ir–Ir": 2.64, "V–Ir": 2.67, "Rh–Ir": 2.7}, "neighbours": {"V": "12 Ir (6 at 2.67 and 6 at 2.68 Å) [cuboctahedron]", "Rh": "10 Ir at 2.70 to 2.75 Å and 2 Rh at 2.72 Å [cuboctahedron]", "Ir1": "1 V at 2.67 Å, 8 Ir at 2.68 to 2.76 Å and 3 Rh (2 at 2.70 and 1 at 2.72 Å) [cuboctahedron]", "Ir2": "1 V at 2.68 Å, 8 Ir at 2.69 to 2.76 Å and 3 Rh (1 at 2.70 and 2 at 2.71 Å) [cuboctahedron]", "Ir3": "7 Ir at 2.64 to 2.76 Å, 2 V at 2.67 Å and 3 Rh (1 at 2.72 and 2 at 2.75 Å) [cuboctahedron]", "Ir4": "9 Ir at 2.64 to 2.76 Å, 2 V at 2.68 Å and 1 Rh at 2.72 Å [cuboctahedron]"}, "shortest_distances_of_other_pairs_Å": {"V–V": 3.82, "V–Rh": 3.85}, "lowest_mixture_of_other_formulas": [{"formula": "RhIr2", "space_group": "Immm", "share_of_atoms": 0.5, "formation_energy_eV_per_atom": -0.027, "structure_is_from": "Alexandria"}, {"formula": "VIr3", "space_group": "P6_3/mmc", "share_of_atoms": 0.364, "formation_energy_eV_per_atom": -0.554, "structure_is_from": "the Materials Project"}, {"formula": "RhIr8", "space_group": "I4/mmm", "share_of_atoms": 0.136, "formation_energy_eV_per_atom": -0.012, "structure_is_from": "Alexandria"}], "energy_above_that_mixture_meV_per_atom": 22}, "notes_on_the_results": {"notes": ["The VIr₃ in the mixture lies 19 meV per atom below a measured form, which is in space group Pm-3m (COD 1538096).", "No lower state came from starting with parallel or opposed spins."]}, "run_times": {"relaxation_and_ground_state": ["The learned potential PET-OMat, first guess at the structure, which DFT may not use (11 atoms): 7 s on 4 vCPUs (AMD EPYC).", "r²SCAN single point, 6 runs (11 atoms): from 16 s (225 k-points, light settings) to 19 s (72 k-points, spin-polarised) on 4 vCPUs, summing to 1.7 min.", "r²SCAN single point, 18 runs: from 9 s (11 atoms, 225 k-points, spin-polarised, light settings) to 30 s (22 atoms, 120 k-points, spin-polarised, light settings) on 16 vCPUs (AMD EPYC), summing to 4.3 min.", "r²SCAN relaxation (11 atoms, 240 k-points, 5 steps): 16 s on 16 vCPUs (AMD EPYC).", "r²SCAN single point with band energies (11 atoms, 336 k-points, bands at 404 k-points): 17 s on 16 vCPUs (AMD EPYC).", "r²SCAN single point with density of states (11 atoms, 135 k-points, 1,080-point k-mesh for the density of states): 11 s on 16 vCPUs (AMD EPYC).", "r²SCAN+SOC single point with density of states (11 atoms, 135 k-points, 1,080-point k-mesh for the density of states): 55 s on 16 vCPUs (AMD EPYC).", "Together these used 1.7 vCPU-hours."]}}